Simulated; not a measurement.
{"formula": "BaRhZn3", "space_group": "C2/m", "property": "orbital make-up of the electronic states", "method": {"name": "r²SCAN, with Löwdin's projections of the states", "program": "our DFT code", "known_error": "In our tests on 61 crystals, our DFT code and VASP agreed within 0.05 eV on a centre and 1 point on a share nine times in ten, but another choice of orbitals often changes a share by 10 to 60% of itself, and typically moves a centre by 0.1 eV, or by 0.3 for an early metal's d and 0.7 for a metal's p."}, "notes": ["Our DFT code projects the states on free atoms' orbitals, made orthogonal by Löwdin's method, and our own script averages over energy, so counts and shares are approximate.", "A shell's centre is the mean energy of the middle 80% of its filled states, over all its element's atoms, and its marks are the means around their 10% and 90% points. Its count includes its share of the bonds, so a formally empty shell has one too.", "In our tests against measurement (in arXiv:1505.05245 and arXiv:2007.11150), r²SCAN put the d states of Zn and Cd 1.6 to 3.2 eV too high.", "Energies are from the Fermi level, and states are counted down to −12 eV, or −17 for Ba 5p and Zn 3d. A shell may have gaps between its marks, so its centre is a mean and needn't be a level. Weight in a distant band can pull a mark far out, and the centre too.", "Densities of states are of both spins, and are converged to about 5%, except beside narrow peaks and in dips. Those at the Fermi level are averaged over about 0.1 eV, so beside a steep edge they take in its tail.", "The empty d shell of Ba is projected on for the shares, and not for the counts.", "The d shell of Ba is wide enough to take in part of the neighbours' states, so its weight at the Fermi level can be too high.", "These states are calculated without spin–orbit coupling, which would split Ba 5p."], "caution": "Some of these results are doubtful; see the notes after them.", "structure": {"cell": {"a": 11.531, "b": 4.404, "c": 9.295, "beta": 112.31}, "sites": [["Ba", "4i", 0.3433, 0, 0.2238], ["Rh", "4i", 0.0982, 0, 0.3069], ["Zn", "2a", 0, 0, 0], ["Zn", "2c", 0, 0, 0.5], ["Zn", "4i", 0.2978, 0, 0.5673], ["Zn", "4i", 0.413, 0, 0.8603]], "relaxed_in": "r²SCAN", "starting_structure": "a calculated one from the Alexandria database"}, "values": {"filled_shells": {"Ba 5p": {"electrons_per_atom": 6.0, "centre_eV": -14.03, "lower_mark_eV": -14.2, "upper_mark_eV": -13.9}, "Rh 4d": {"electrons_per_atom": 8.9, "centre_eV": -2.23, "lower_mark_eV": -4.0, "upper_mark_eV": -1.2}, "Zn 3d": {"electrons_per_atom": 10.0, "centre_eV": -7.41, "lower_mark_eV": -7.9, "upper_mark_eV": -7.0}}, "states_at_the_fermi_level_per_eV_per_atom": 0.51, "mean_states_per_eV_per_atom_in_ranges_from_the_fermi_level": {"−1.5 to 0 eV": 0.46, "−0.3 to 0 eV": 0.51, "0 to 0.3 eV": 0.52, "0 to 1.5 eV": 0.6}, "shares_at_the_fermi_level_percent": {"Ba 5d": 30, "Rh 4d": 22, "Zn 3d": 1, "the rest": 47}, "states_at_the_fermi_level_per_eV_per_atom_of_its_element": {"Ba 5d": 0.76, "Rh 4d": 0.55, "Zn 3d": 0.011}}, "ground_state": {"method": "r²SCAN", "program": "our DFT code", "energy_above_hull_meV_per_atom": 57, "magnetic_order": "none"}, "notes_on_the_results": {"notes": ["Within 1.5 eV of the Fermi level the density of states, per eV and atom and averaged over about 0.1 eV, is highest (0.76) at +1.15 eV. Within 1.5 eV of the Fermi level it is lowest (0.36) at −0.45 eV.", "The rest of the states lies in shells that aren't named, such as most elements' outer s, or in no orbital, as between the atoms. At the Fermi level it is so large that the named shells are a poor description. Most metals' empty p shells aren't projected on, so their neighbours' counts and shares take in part of that weight.", "The remaining notes are on the crystal's structure and ground state.", "The crystal lies 57 meV per atom above another structure of this formula, one from OQMD in space group Imma."]}, "run_times": {"this_property": ["Our DFT code, r²SCAN single point with density of states, 2 runs (10 atoms, 9×9×9 k-mesh, 17×17×17 k-mesh for the density of states): 2.2 to 3.8 min each on 16 vCPUs (Intel Xeon).", "Of these, the runs added for the analysis of the shells (methods run: r²SCAN) used 35 vCPU-minutes.", "Of these, the runs added for the analysis of the Fermi level (methods run: r²SCAN) used 61 vCPU-minutes.", "A calculation may also rest on runs that weren't added for it."]}}